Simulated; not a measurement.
{"formula": "SrHfO3", "space_group": "Pnma", "property": "Seebeck coefficient against doping and temperature", "of": {"carriers": "holes"}, "method": {"name": "Boltzmann equation at a constant relaxation time, on r²SCAN's bands with spin–orbit coupling", "program": "The DFT code and BoltzTraP2 26.3.1", "known_error": "In our only tests with gaps over 1 eV in r²SCAN, on three oxides and TiCoSb, whose gaps reach 2.2 eV, it fell short of all 14 measured coefficients, typically by a third. Our checks add no k-points between the lines that a note describes, so a value can occasionally be off by several times what they show, above all where many bands cross near an edge, as in a supercell."}, "notes": ["Each mass is that of one parabolic band with as many holes and the same conductivity or Seebeck coefficient.", "The values without an axis are for grains of all orientations side by side.", "While one sign of carrier conducts, the coefficient depends on how the relaxation time changes with energy, and not on its length. The second set of values has scattering in proportion to the density of states, which in doped crystals missed measurements by more, nearly always falling short, and sometimes had the wrong sign.", "Doping only moves the Fermi level in the static crystal's bands, which is crude at 10²¹ per cm³. Phonon drag and polarons are left out, and whether the crystal can be so doped or so heated isn't calculated.", "The remaining notes are on the crystal's structure and ground state.", "The gap in r²SCAN is typically 20 to 30% too narrow, by our tests.", "With spin–orbit coupling a gap in r²SCAN is usually too narrow, so it needn't be nearer the real one than the gap without."], "caution": "Some of these results are doubtful; see the notes after them.", "structure": {"cell": {"a": 5.798, "b": 8.164, "c": 5.768}, "sites": [["Sr", "4c", 0.0264, 0.25, 0.4943], ["Hf", "4a", 0, 0, 0], ["O", "4c", 0.4849, 0.25, 0.5694], ["O", "8d", 0.2176, 0.5365, 0.7175]], "relaxed_in": "r²SCAN", "starting_structure": "a calculated one from the Materials Project"}, "values": {"net_doping_per_cm3": [1e+18, 1e+19, 1e+20, 1e+21], "seebeck_coefficient_microvolt_per_K": {"300 K": [758, 561, 370, 200], "600 K": [865, 666, 469, 274], "900 K": [907, 708, 510, 313]}, "seebeck_coefficient_with_scattering_by_density_of_states_microvolt_per_K": {"300 K": [558, 361, 177, 80], "600 K": [742, 544, 350, 183], "900 K": [833, 634, 438, 252]}, "seebeck_coefficient_by_axis_microvolt_per_K": {"a": {"300 K": [738, 541, 352, 194], "600 K": [863, 665, 467, 275], "900 K": [909, 711, 512, 316]}, "b": {"300 K": [769, 571, 378, 202], "600 K": [870, 671, 473, 279], "900 K": [910, 712, 514, 316]}, "c": {"300 K": [771, 573, 382, 204], "600 K": [861, 663, 465, 269], "900 K": [900, 702, 503, 306]}}, "conductivity_over_relaxation_time_1e18_per_ohm_m_s": {"300 K": [0.0081, 0.081, 0.79, 7.2], "600 K": [0.0066, 0.066, 0.66, 6.5], "900 K": [0.0059, 0.059, 0.59, 5.8]}, "conductivity_over_relaxation_time_by_axis_1e18_per_ohm_m_s": {"a": {"300 K": [0.0089, 0.089, 0.85, 7.3], "600 K": [0.0068, 0.068, 0.67, 6.5], "900 K": [0.0061, 0.061, 0.61, 6.0]}, "b": {"300 K": [0.0077, 0.077, 0.75, 7.1], "600 K": [0.0066, 0.066, 0.66, 6.5], "900 K": [0.006, 0.06, 0.6, 6.0]}, "c": {"300 K": [0.0077, 0.077, 0.76, 7.3], "600 K": [0.0065, 0.065, 0.65, 6.4], "900 K": [0.0057, 0.057, 0.57, 5.6]}}, "fermi_level_below_the_valence_band_top_eV": {"300 K": [-0.14, -0.08, -0.02, 0.05], "600 K": [-0.36, -0.25, -0.13, 0.0], "900 K": [-0.61, -0.43, -0.25, -0.07]}, "conductivity_mass_in_electron_masses": {"300 K": [3.5, 3.5, 3.6, 3.9], "600 K": [4.3, 4.3, 4.3, 4.4], "900 K": [4.8, 4.8, 4.8, 4.8]}, "seebeck_mass_in_electron_masses": {"300 K": [7.8, 7.8, 8.2, 9.6], "600 K": [8.9, 8.9, 8.9, 8.9], "900 K": [8.2, 8.2, 8.2, 8.1]}, "highest_power_factor_over_relaxation_time_1e10_W_per_m_K2_s": {"300 K": 29, "600 K": 49, "900 K": 57}, "doping_at_that_power_factor_per_cm3": {"300 K": 1e+21, "600 K": 1e+21, "900 K": 1e+21}, "seebeck_coefficient_at_that_power_factor_microvolt_per_K": {"300 K": 200, "600 K": 274, "900 K": 313}, "gap_of_these_bands_eV": 4.67}, "ground_state": {"method": "r²SCAN", "program": "dft", "energy_above_hull_meV_per_atom": 0, "magnetic_order": "none"}, "notes_on_the_results": {"notes": ["The bands have a gap of 4.67 eV, against a gap of 4.78 eV without spin–orbit coupling.", "Within 0.3 eV of their top, the valence bands have maxima at Γ (one valley), at the zone-boundary point k = (0.5, 0, 0.5) (one valley, shared by 2 bands, 0.06 eV lower), at Γ (one valley, 0.11 eV lower), at the zone-boundary point k = (0, 0.5, 0) (one valley, 0.15 eV lower) and further off at other points. Here k is in the reciprocal axes of the conventional cell. Valleys with a barrier of under 15 meV between them count as one. Where two bands cross, the interpolation can make the crossing look like a valley.", "The sums count the calculated bands' states within 1.2 eV of the band edges, with BoltzTraP2's limit on the Fermi function's argument (fd._FD_XMAX) set to 60. For the second set, our script finds the mean squared velocity at each energy in bins of 0.005 meV, on up to eight randomly shifted k-meshes.", "BoltzTraP2 interpolated the bands from 474 k-points that symmetry leaves distinct, and misses further points near the edges by about 1 meV. The crystal's lattice planes lie up to 8.2 Å apart, so each k-point near a band edge was put on a line of 12 across the zone, at right angles to those planes. As a check, the sums were repeated with lines of half as many, and with a Fourier series that is smoother from one line to the next, each time with other random shifts. That changes the given tables of Seebeck coefficients and conductivities by 3% or less, with a coefficient's size taken as at least 86 μV/K and at most 500.", "The highest power factor is sought among the dopings of 10¹⁷ to 10²¹ per cm³ that give the coefficient the carriers' own sign, and leave the Fermi level within 0.5 eV of the gap. At 300, 600 and 900 K it is still rising at one of those limits."]}, "run_times": {"this_property": ["r²SCAN+SOC single point with band energies, 5 runs (20 atoms, 36 k-points): from 32 s (bands at 36 k-points) to 11 min (bands at 157 k-points) on 16 vCPUs, summing to 15 min.", "BoltzTraP2, band interpolation and Boltzmann transport, 3 runs (20 atoms, 20 bands): from 39 s (474 irreducible k-points) to 43 s (303 irreducible k-points) on 4 vCPUs (AMD EPYC), summing to 2.0 min.", "BoltzTraP2, band interpolation and search for valleys (20 atoms, 20 bands, 165 irreducible k-points): 3 s on 4 vCPUs (AMD EPYC).", "Together these used 4.1 vCPU-hours."]}}